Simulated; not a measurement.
{"formula": "Sr2SnVO6", "space_group": "P2_1/c", "property": "orbital make-up of the electronic states", "method": {"name": "r²SCAN+U (U = 1 eV on V), with Löwdin's projections of the states", "program": "our DFT code", "known_error": "In our tests on eleven compounds of Cr to Ni, VASP's U, which acts on other orbitals than our DFT code's, gave the d states 1 to 9 points more of the valence edge, in one made the lowest empty state another band's, and moved the d states' centre up by up to 0.4 eV and the anion's p down by up to 0.6 in the five where those were compared, while another choice of orbitals often changes a share by 10 to 60% of itself."}, "notes": ["Our DFT code projects the states on free atoms' orbitals, made orthogonal by Löwdin's method, and our own script averages over energy, so counts and shares are approximate.", "A shell's centre is the mean energy of the middle 80% of its filled states, over all its element's atoms, and its marks are the means around their 10% and 90% points. Its count includes its share of the bonds, so a formally empty shell has one too.", "What a shell has below the lowest energy that is counted, as in the 2s bands of N, O and F, is left out, so its count can be short.", "Energies are from the valence-band top, and states are counted down to −12 eV, or −17 for Sn 5s. A shell may have gaps between its marks, so its centre is a mean and needn't be a level. Weight in a distant band can pull a mark far out, and the centre too.", "The U lowers the filled states of the shell that it acts on and raises the empty ones, so these figures depend on its size.", "The shares of the highest filled and the lowest empty state are means over any states that are degenerate with them. Those within 0.3 eV can differ, since a flatter band nearby can outweigh that state.", "The rest of the states lies in shells that aren't named, such as most elements' outer s, or in no orbital, as between the atoms. Most metals' empty p shells aren't projected on, so their neighbours' counts and shares take in part of that weight.", "The empty d shell of Sr is projected on for the shares, and not for the counts.", "The d shell of Sr is wide enough to take in part of the neighbours' states, so its weight in the filled states can be too high.", "These states are calculated without spin–orbit coupling, which would split Sn 5p.", "The remaining notes are on the crystal's structure and ground state.", "r²SCAN+U can choose the wrong magnetic order, or give one to a crystal that really has none.", "A U can give moments to a compound with one d electron that really has none, as it does the metal SrVO₃, and VO₂, whose ions really pair."], "caution": "The crystal's structure or ground state is in some doubt; see the notes after the results.", "values": {"filled_shells": {"Sn 5s": {"electrons_per_atom": 0.6, "centre_eV": -7.9, "lower_mark_eV": -8.2, "upper_mark_eV": -6.9}, "Sn 5p": {"electrons_per_atom": 0.9, "centre_eV": -5.26, "lower_mark_eV": -6.0, "upper_mark_eV": -2.9}, "V 3d": {"electrons_per_atom": 2.9, "centre_eV": -3.62, "lower_mark_eV": -5.8, "upper_mark_eV": -0.1}, "O 2p": {"electrons_per_atom": 5.1, "centre_eV": -3.28, "lower_mark_eV": -5.8, "upper_mark_eV": -1.7}}, "shares_within_0.3_eV_of_the_valence_band_top_percent": {"V 3d": 64, "O 2p": 30, "Sr 4d": 2, "Sn 5p": 1, "the rest": 2}, "shares_within_0.3_eV_of_the_conduction_band_bottom_percent": {"V 3d": 77, "O 2p": 18, "Sr 4d": 2, "Sn 5p": 1, "the rest": 2}, "shares_of_the_highest_filled_state_percent": {"V 3d": 61, "O 2p": 36, "Sr 4d": 1, "Sn 5p": 1, "the rest": 2}, "shares_of_the_lowest_empty_state_percent": {"V 3d": 83, "O 2p": 10, "Sr 4d": 4, "the rest": 3}, "other_spins_edge_below_the_valence_band_top_eV": 1.32, "other_spins_edge_above_the_conduction_band_bottom_eV": 0.77, "top_and_bottom_have_opposite_spins": false}, "structure": {"cell": {"a": 5.597, "b": 5.574, "c": 9.701, "beta": 124.97}, "sites": [["Sr", "4e", 0.2533, 0.0103, 0.7509], ["Sn", "2a", 0, 0, 0], ["V", "2d", 0.5, 0, 0.5], ["O", "4e", 0.2036, 0.0047, 0.2539], ["O", "4e", 0.2735, 0.723, 0.0237], ["O", "4e", 0.2977, 0.2382, 0.0285]], "relaxed_in": "r²SCAN+U (U = 1 eV on V)", "starting_structure": "a calculated one from the Alexandria database"}, "ground_state": {"method": "r²SCAN+U", "program": "our DFT code", "energy_above_hull_meV_per_atom": 49, "magnetic_order": "ferromagnetic"}, "notes_on_the_results": {"notes": ["The remaining notes are on the crystal's structure and ground state.", "The electrons with a U may settle in several states, and this is the lowest that a search found in this cell."]}, "run_times": {"this_property": ["Our DFT code, r²SCAN+U single point with density of states, 2 runs (20 atoms, 100 k-points, 700-point k-mesh for the density of states, spin-polarised): 95 s to 1.9 min each on 16 vCPUs (AMD EPYC).", "Of these, the runs added for the analysis of the shells (methods run: r²SCAN+U) used 25 vCPU-minutes.", "Of these, the runs added for the analysis of the band edges (methods run: r²SCAN+U) used 30 vCPU-minutes.", "A calculation may also rest on runs that weren't added for it."]}}